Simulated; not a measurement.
{"formula": "PON", "space_group": "I2_12_12_1", "property": "Seebeck coefficient against doping and temperature", "of": {"carriers": "holes"}, "method": {"name": "Boltzmann equation at a constant relaxation time, on HSE06's bands with spin–orbit coupling, as our own script fitted them to its levels and r²SCAN's", "program": "The DFT code and BoltzTraP2 26.3.1", "known_error": "In our only tests with gaps over 1 eV in r²SCAN, on three oxides and TiCoSb, whose gaps reach 2.2 eV, it fell short of all 14 measured coefficients, typically by a third."}, "notes": ["BoltzTraP2 interpolated the bands from 210 k-points that symmetry leaves distinct, and misses further points near the edges by about 1 meV.", "Each mass is that of one parabolic band with as many holes and the same conductivity or Seebeck coefficient.", "The values without an axis are for grains of all orientations side by side.", "While one sign of carrier conducts, the coefficient depends on how the relaxation time changes with energy, and not on its length. The second set of values has scattering in proportion to the density of states, which in doped crystals missed measurements by more, nearly always falling short, and sometimes had the wrong sign.", "Doping only moves the Fermi level in the static crystal's bands, which is crude at 10²¹ per cm³. Phonon drag and polarons are left out, and whether the crystal can be so doped or so heated isn't calculated.", "The remaining notes are on the crystal's structure and ground state.", "The gap in r²SCAN is typically 20 to 30% too narrow, by our tests."], "caution": "Some of these results are doubtful; see the notes after them.", "structure": {"cell": {"a": 4.449, "b": 4.777, "c": 7.024}, "sites": [["P", "4c", 0, 0.25, 0.1391], ["O", "4b", 0.25, 0.3749, 0], ["N", "4a", 0.144, 0, 0.25]], "relaxed_in": "r²SCAN", "starting_structure": "a calculated one from the Materials Project"}, "values": {"net_doping_per_cm3": [1e+18, 1e+19, 1e+20, 1e+21], "seebeck_coefficient_microvolt_per_K": {"300 K": [588, 390, 201, 65], "600 K": [683, 485, 290, 123], "900 K": [745, 547, 351, 172]}, "seebeck_coefficient_with_scattering_by_density_of_states_microvolt_per_K": {"300 K": [532, 336, 152, 28], "600 K": [621, 423, 229, 62], "900 K": [674, 476, 280, 99]}, "seebeck_coefficient_by_axis_microvolt_per_K": {"a": {"300 K": [585, 388, 199, 60], "600 K": [675, 476, 281, 109], "900 K": [725, 527, 330, 144]}, "b": {"300 K": [590, 392, 204, 69], "600 K": [691, 493, 298, 135], "900 K": [763, 565, 369, 194]}, "c": {"300 K": [587, 389, 200, 63], "600 K": [679, 481, 286, 115], "900 K": [732, 534, 337, 153]}}, "conductivity_over_relaxation_time_1e18_per_ohm_m_s": {"300 K": [0.013, 0.13, 1.3, 11], "600 K": [0.012, 0.12, 1.2, 10], "900 K": [0.01, 0.1, 0.99, 8.8]}, "conductivity_over_relaxation_time_by_axis_1e18_per_ohm_m_s": {"a": {"300 K": [0.011, 0.11, 1.1, 8.7], "600 K": [0.0095, 0.094, 0.93, 7.7], "900 K": [0.0076, 0.076, 0.75, 6.3]}, "b": {"300 K": [0.017, 0.17, 1.7, 15], "600 K": [0.016, 0.16, 1.6, 14], "900 K": [0.014, 0.14, 1.4, 13]}, "c": {"300 K": [0.011, 0.11, 1.1, 9.1], "600 K": [0.0098, 0.097, 0.96, 8.2], "900 K": [0.0081, 0.081, 0.79, 6.8]}}, "fermi_level_below_the_valence_band_top_eV": {"300 K": [-0.11, -0.05, 0.02, 0.15], "600 K": [-0.28, -0.16, -0.04, 0.13], "900 K": [-0.48, -0.3, -0.12, 0.09]}, "conductivity_mass_in_electron_masses": {"300 K": [2.2, 2.2, 2.2, 2.6], "600 K": [2.4, 2.4, 2.4, 2.8], "900 K": [2.8, 2.8, 2.8, 3.2]}, "seebeck_mass_in_electron_masses": {"300 K": [2.1, 2.1, 2.1, 2.2], "600 K": [2.2, 2.2, 2.2, 2.3], "900 K": [2.3, 2.3, 2.4, 2.5]}, "highest_power_factor_over_relaxation_time_1e10_W_per_m_K2_s": {"300 K": 5.8, "600 K": 15, "900 K": 26}, "doping_at_that_power_factor_per_cm3": {"300 K": 2e+20, "600 K": 8e+20, "900 K": 1e+21}, "seebeck_coefficient_at_that_power_factor_microvolt_per_K": {"300 K": 138, "600 K": 139, "900 K": 172}, "gap_of_these_bands_eV": 6.74}, "ground_state": {"method": "r²SCAN", "program": "dft", "energy_above_hull_meV_per_atom": 0, "magnetic_order": "none"}, "notes_on_the_results": {"notes": ["The bands are r²SCAN's, corrected by a fit to HSE06's own levels at 66 k-points. Near the edges the fit misses a point that is left out of it by about 2 meV, on average.", "The bands have a gap of 6.74 eV, against a gap of 5.81 eV in r²SCAN with spin–orbit coupling.", "Within 0.3 eV of their top, the valence bands have maxima at the zone-boundary point k = (0, 0, 1) (one valley). Here k is in the reciprocal axes of the conventional cell. Valleys with a barrier of under 15 meV between them count as one.", "The highest power factor is sought among the dopings of 10¹⁷ to 10²¹ per cm³ that give the coefficient the carriers' own sign, and leave the Fermi level within 0.5 eV of the gap. At 900 K it is still rising at one of those limits."]}, "run_times": {"this_property": ["r²SCAN+SOC single point with band energies, 2 runs (6 atoms, 5×5×5 k-mesh): 9 s (bands at 102 k-points) and 11 s (bands at 141 k-points) on 16 vCPUs (AMD EPYC).", "r²SCAN+SOC single point with band energies, 3 runs (6 atoms, 5×5×5 k-mesh): from 7 s (bands at 3 k-points) to 10 s (bands at 18 k-points) on 4 vCPUs, summing to 25 s.", "Gaussian-process model of a hybrid's correction to the bands, 3 runs: 1 s each on 4 vCPUs (AMD EPYC), summing to 3 s.", "HSE06+SOC single point with band energies, 2 runs (6 atoms, 75 k-points, light settings): 25 s (bands at 20 k-points) and 35 s (bands at 28 k-points) on 16 vCPUs (AMD EPYC).", "BoltzTraP2, band interpolation and Boltzmann transport (6 atoms, 8 bands, 210 irreducible k-points): 8 s on 4 vCPUs (AMD EPYC).", "BoltzTraP2, band interpolation and search for valleys (6 atoms, 8 bands, 210 irreducible k-points): 4 s on 4 vCPUs (AMD EPYC).", "Together these used 24 vCPU-minutes."]}}